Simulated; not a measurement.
{"formula": "C4H14F5InN2", "space_group": "Ibam", "property": "effective masses", "method": {"name": "r²SCAN+rVV10 without spin–orbit coupling or phonons, as the bare bands' conductivity masses, averaged over each edge's carriers at 300 K", "program": "The DFT code and BoltzTraP2 26.3.1", "known_error": "We have no test on bands as narrow as its holes', whose masses depend strongly on the functional, and whose real carriers often hop as small polarons, while in our tests the electrons' masses of 12 semiconductors were 8% off HSE06's."}, "notes": ["A carrier's mass is the harmonic mean over directions.", "The distance to the next band is the least at one k-point, among the states within 0.1 eV of the edge.", "Coordinates of k are in the reciprocal axes of the conventional cell.", "The remaining notes are on the crystal's structure and ground state.", "The gap in r²SCAN+rVV10 is typically 20 to 30% too narrow, by our tests."], "values": {"electron_mass_mₑ": 1.3, "electron_masses_by_direction_mₑ": {"along c": 0.73, "along b": 1.6, "along a": 3.5}, "electron_density_of_states_mass_mₑ": 1.6, "effective_density_of_conduction_states_at_300_K_per_cm3": 4.9e+19, "conduction_bottom_at": "Γ", "distance_to_the_next_conduction_band_eV": 1.41, "hole_mass_mₑ": 9.9, "hole_masses_by_direction_mₑ": {"along a": 5.4, "along c": 16, "along b": 17}, "hole_density_of_states_mass_mₑ": 13, "effective_density_of_valence_states_at_300_K_per_cm3": 1.2e+21, "valence_top_at": "zone-boundary point k = (0, 1, 0)", "distance_to_the_next_valence_band_eV": 0.0}, "structure": {"cell": {"a": 9.047, "b": 11.258, "c": 8.484}, "sites": [["N", "8j", 0.2136, 0.2832, 0], ["H", "8j", 0.205, 0.1929, 0], ["H", "16k", 0.0065, 0.3044, 0.1047], ["H", "16k", 0.1392, 0.4999, 0.1037], ["H", "16k", 0.2302, 0.1896, 0.3991], ["In", "4a", 0, 0, 0.25], ["C", "8j", 0.0641, 0.337, 0], ["C", "8j", 0.0761, 0.4713, 0], ["F", "4c", 0, 0, 0], ["F", "16k", 0.1604, 0.1296, 0.2414]], "relaxed_in": "r²SCAN+rVV10", "starting_structure": "a measured one from the Crystallography Open Database"}, "ground_state": {"method": "r²SCAN+rVV10", "program": "dft", "energy_above_hull_meV_per_atom": 51, "magnetic_order": "none"}, "run_times": {"this_property": ["r²SCAN+rVV10 single point with band energies, 6 runs (52 atoms, 3×3×3 k-mesh): from 7 s (bands at 1 k-point) to 40 s (bands at 320 k-points) on 16 vCPUs (AMD EPYC), summing to 2.3 min.", "BoltzTraP2, band interpolation and Boltzmann transport (52 atoms, 12 bands, 382 irreducible k-points): 5 s on 4 vCPUs (AMD EPYC).", "Together these used 37 vCPU-minutes."]}}